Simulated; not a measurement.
{"formula": "V2O5", "space_group": "P2_1/m", "property": "point defect", "of": {"defect": "F on O's site", "site": ["O", "2e", 0.6765, 0.25, 0.0038]}, "method": {"name": "DD-RSH-CAM supercell at one k-point, with the atoms held where r²SCAN+rVV10 left them after a search in PBEsol, and corrected for its size", "program": "Our DFT code for the hybrid's energies, with VASP 6.6.1 for the search and the defect's orbitals, our DFT code for the band gap and the permittivities, and pydefect 0.10.1 for the correction", "known_error": "Seventeen donors' levels were 0.19 eV from measured ones on average, but the six deeper than 0.1 eV were 0.4 off and the worst 1.7. Those checks against measurement, and any on this hybrid's levels in the notes, took its energies from VASP, and weren't repeated with our DFT code's, which are used here."}, "notes": ["Charges from +1 to −1 were calculated, in a supercell of 84 atoms whose images lie 10.0 Å apart. There, at one mean-value k-point, away from Γ, VASP relaxed nine defect structures with PBEsol, and then, with r²SCAN+rVV10, the best at each charge that the defect held. A relaxation stops, often at its first step in the second functional, once it is predicted to gain under 4 meV more in the first or 8 meV in the second, and that gain is counted. One that runs out of steps may have up to 50 meV left. The size correction (after Kumagai and Oba) uses a static permittivity of 6 to 48 by axis. Of three sites it is on the one that is lowest at a charge of +1, by 0.16 and 0.25 eV in PBEsol. Its other charges were started only there, and on another site its levels may differ. Of the five sites that O has, only three were calculated.", "Only the nearest neighbours are listed, so longer bonds may be left out.", "The remaining notes are on the crystal's structure and ground state.", "The measured crystal that matches it was made under high pressure, and may be only metastable at normal pressure.", "A real form can lie above another if it is made at high pressure or temperature. DFT can also misrank two forms, as r²SCAN puts rutile above anatase, and hcp Co above bcc.", "The gap in r²SCAN+rVV10 is typically 20 to 30% too narrow, by our tests."], "caution": "Some of these results are doubtful; see the notes after them.", "values": {"host_band_gap_eV": 3.8, "stable_charges": [1, 0], "further_charges_may_be_stable": true, "transition_levels": [{"charges": "+1/0", "above_valence_band_eV": 2.0, "below_conduction_band_eV": 1.8}]}, "structure": {"cell": {"a": 6.261, "b": 3.537, "c": 7.043, "beta": 90.46}, "sites": [["V", "2e", 0.1953, 0.25, 0.4002], ["V", "2e", 0.742, 0.25, 0.2181], ["O", "2e", 0.0369, 0.25, 0.1983], ["O", "2e", 0.261, 0.25, 0.6958], ["O", "2e", 0.4397, 0.25, 0.3242], ["O", "2e", 0.6765, 0.25, 0.0038], ["O", "2e", 0.8542, 0.25, 0.5325]], "relaxed_in": "r²SCAN+rVV10", "starting_structure": "a measured one from the Crystallography Open Database"}, "ground_state": {"method": "r²SCAN+rVV10", "program": "our DFT code", "energy_above_hull_meV_per_atom": 16, "magnetic_order": "none"}, "notes_on_the_results": {"notes": ["VASP then ran DD-RSH-CAM on three of the defect's structures and on the perfect cell, with the atoms held. Those are the states that were stable in r²SCAN or might become so, and the hybrid hasn't tested any other charge. The valence-band top is the perfect cell's highest level, moved by r²SCAN's step from its k-point to the true top, and the gap of 3.8 eV is DD-RSH-CAM's by our DFT code. DD-RSH-CAM's share of exact exchange falls from 100% at short range to 16% at long range, which is the inverse of the crystal's electronic permittivity, and is half way between at 0.3 Å. Where a band edge is made of d levels whose shell isn't full, DD-RSH-CAM's gap can be far too wide: by 1 to 3 eV in the monoxides from MnO to NiO (Liu et al., 2020, J. Phys.: Condens. Matter 32, 015502). In our tests it is 0.7 eV too wide in TiO₂, whose shell is empty, and in LiCoO₂, whose cobalt has no moment, it is 6.5 eV where HSE06 gives 4.2. Our DFT code then ran each of VASP's DD-RSH-CAM supercells again, with its own PAW files, starting from VASP's spins, and sought no other spin. The hybrid's energies and forces, the potentials for its size corrections and the perfect cell's levels are all our DFT code's. VASP's runs give only the shapes and heights of the defect's orbitals, which decide whether a state counts, and the atoms' shares of the spin.", "As the Fermi level rises through the gap, the defect's charge goes from +1 to 0. (+1/0) lies 2.00 eV above the valence-band top and 1.80 eV below the conduction-band bottom. No negative state was found to be stable in the gap (but no starting structure put a second electron into the first one's distortion).", "Counting from the valence-band top, the study from r²SCAN+rVV10's energies, in HSE06's gap of 2.9 eV, has (+1/0) at 2.53 eV. That puts (+1/0) 0.36 eV below HSE06's conduction-band bottom. That study's energy at a charge of 0 isn't plain r²SCAN's, whose self-interaction tends to spread a carrier. The trapped electron's energy is taken from its orbital, as calculated in the same structure without that carrier. Not all of that study's levels are settled.", "At a charge of +1, it has 1 V at 1.72 Å, where O had 1 V at 1.56 Å. At a charge of 0, with one unpaired electron and 70% of the atoms' spin on one V, it has 1 V at 1.73 Å, where O had 1 V at 1.56 Å.", "At a charge of 0, DD-RSH-CAM leaves a force of 3.5 eV/Å, net of any in the perfect cell, on an atom, so that state might gain up to some tenths of an eV by relaxing. With self-interaction taken out, the study in r²SCAN traps an electron 0.36 eV from the conduction-band bottom, at a charge of 0. Methods can differ by half an eV or more on such a carrier, even on one structure.", "At a charge of −1 the extra electrons spread widely from each of the search's usual starting structures that settled in PBEsol, whose conduction band lies too low. So three distorted starting structures were relaxed again at a k-point where that band lies 0.33 eV higher. None gave a settled structure with those electrons localised in the gap. A DX centre isn't ruled out.", "The remaining notes are on the crystal's structure and ground state.", "The crystal lies 16 meV per atom above another structure of this formula, one from our own calculations in space group P4/n."]}, "run_times": {"this_property": ["Our DFT code, r²SCAN DFPT permittivity and Born charges with their ground state (14 atoms, 96 k-points, further k-points of its own for the field's response): 10 s on 16 vCPUs (AMD EPYC).", "Our DFT code, RPA@r²SCAN dielectric matrix at one q-point with its ground state (14 atoms, 4 k-points, 651 empty bands, 150 eV screening cutoff): 14 s on 16 vCPUs (AMD EPYC).", "Our DFT code, DD-RSH-CAM single point (14 atoms, 72 k-points): 51 s on 16 vCPUs (AMD EPYC).", "Our DFT code, DD-RSH-CAM's screened stand-in single point with band energies (14 atoms, 72 k-points, bands at 6 k-points): 1.8 min on 16 vCPUs (AMD EPYC).", "Our DFT code, r²SCAN single point, 2 runs (14 atoms): 8 s (60 k-points) and 17 s (252 k-points) on 4 vCPUs.", "Our DFT code, r²SCAN single point with band energies (14 atoms, 60 k-points, bands at 137 k-points): 7 s on 16 vCPUs (AMD EPYC).", "Our DFT code, r²SCAN single point with band energies, 4 runs (14 atoms): from 6 s (60 k-points, bands at 10 k-points) to 11 s (108 k-points, bands at 4 k-points) on 4 vCPUs, summing to 37 s.", "Our DFT code, HSE06 single point with band energies (14 atoms, 72 k-points, bands at 6 k-points): 93 s on 16 vCPUs (AMD EPYC).", "Our DFT code, r²SCAN DFPT Γ-point phonons, permittivity and Born charges with their ground state (14 atoms, 96 k-points, further k-points of its own for the field's response): 23 s on 16 vCPUs (AMD EPYC).", "pydefect, finite-size charge corrections, 13 runs: 2 to 4 s each on 4 vCPUs, summing to 34 s.", "Our DFT code, DD-RSH-CAM single point of a supercell, 4 runs (84 atoms, 1 k-point): from 6.6 min to 59 min (spin-polarised) on 4 vCPUs (Intel Xeon), summing to 2.2 h.", "Its runs, timed or not, include those on the perfect crystal, and the semilocal search for the defect's structures."]}}